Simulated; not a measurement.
{"film": "amorphous Ga–Zn oxide (Ga:Zn = 1:1)", "defect": "an oxygen vacancy", "method": "Plane-wave PAW DFT in VASP 6.6.1, with the potentials In_d, Ga_d_GW, Zn, O and H, at 450 eV, in a periodic amorphous cell of about 72 metal atoms, made self-consistent at the one k-point (¼, ¼, ¼). Each run begins with a rough one in PBEsol, which in a charged cell gives a BRMIX warning, as it starts from neutral atoms. Every run is a single point at a structure that r²SCAN relaxed in our DFT code, in a cell that a learned potential had quenched. A defect's structure is a minimum from a search about one site. It needn't be the lowest there, nor its charge the stable one. The cell has one defect for about 100 O, and a uniform background cancels any charge. Its O are matched to the perfect film's by the least movement, which also names any vacant site, and a distance from the defect is from the nearest of that site and its H. r²SCAN and LAK are meta-GGAs, and HSE06 is a screened hybrid. A shift is a core electron's binding energy, as XPS sees it, less its element's mean in the perfect cell. An initial-state shift has no hole, and is that of the depth of r²SCAN's 1s level, for the metals too. A shift with the hole comes from the cost in total energy of taking an electron from one atom's O 1s, In 3d, Ga 2p or Zn 2p shell and out of the cell, while the valence electrons relax, without spin, and the atoms and the other core electrons are held. That cost less the 1s level's depth is set against its mean over eight O, or two atoms of that metal, drawn at random from the perfect cell, and the difference is added to the initial-state shift. A defect's cell is aligned with the perfect one on the levels of the half of the atoms that lie furthest from the defect. The atoms described are any hydroxyl's O, the nearest metal to any H on metal and, where electrons are trapped, the nearby metal or pair of metals whose spheres gain most s electrons in r²SCAN. Beside an H, those must also match the metals that hold the electrons in our DFT code. If that leaves no O or no metal, the most changed one is added, which is that within 4 Å whose 1s level the defect moves most, up or down. In, Ga and Zn count as bonded to O within 2.65, 2.35 and 2.5 Å, and to H within 2.45, 2.2 and 2.25, and H to O within 1.3.", "film's_making": "The film is modelled by 8 cubic, periodic and stoichiometric cells of 162 atoms, with no surface and no hydrogen of their own. A learned potential cooled each from a melt, at 10 K/ps from 1,900 to 700 K, at no pressure. r²SCAN relaxed the cells to zero pressure, though a cube keeps a shear stress of about 1 GPa, and aged them: it put a vacancy (neutral, and +2) or a proton at each O, or a hydride beside each metal atom, relaxed, undid that and relaxed again, and kept any form that was over 0.04 eV lower with no O–O or metal–metal bond. A wider search can still find lower ones. A sputtered or ALD film isn't made so, and its structure may differ.", "known_errors": "An initial-state shift can have the wrong sign beside a defect: in our first 450 or so defects, r²SCAN's hole added 0.4 to 1.0 eV at a hydroxyl, and took 0.3 to 1.0 eV from a metal with trapped electrons, 0.2 ± 0.1 from a hydride's metal and 0.1 ± 0.2 from an O beside a vacancy. Beside a charged defect that was alone, with no free carriers, the shifts would be roughly 0.2 eV higher for each positive charge and lower for each negative one, which can be 100% of them, and that isn't added. The few drawn atoms leave the zero of the shifts with a hole unsure by about 0.04 eV, or 8% of a shift of 0.5 eV. In five defects' cells, a cutoff of 600 eV or four k-points moved r²SCAN's shifts by at most 0.01 eV, or 2% of their mean size. Between gases, such shifts were within about 5% of those of PySCF with all electrons, though each metal had only two or three gases. No larger cell was tried, and no second code has repeated a film.", "lab_check": "Against hydroxyls' measured O 1s shifts in eight crystalline hydroxides and oxyhydroxides, r²SCAN's were 14% (0.16 eV) off on average, mostly too small, which passes our bar of 25%. LAK's and HSE06's were 12% off. In amorphous InGaZnO₄, ZnGa₂O₄ and ZnAl₂O₄, seven separations of O 1s from a metal's line, less the same in that metal's own oxide, were 92% (0.23 eV) off in r²SCAN, which misses that bar, though the sources themselves scatter by 0.1 to 0.3 eV. The shifts of metal–metal bonds in GaSe and InSe had the right sign and were 33% too small, but are too few for a test. No shift at a vacancy or a hydride was checked.", "series": "XPS shifts: oxygen vacancies in amorphous Ga–Zn oxide (Ga:Zn = 1:1)", "cell": {"name": "cell 3, site 80", "atoms_with_no_defect": "Ga36 Zn36 O90", "side_Å": 12.71, "film's_density_g/cm³": 5.17}, "charge": "+2", "metals_about_the_vacant_site_in_the_perfect_film": "Ga2Zn", "atoms_within_4_Å_of_the_defect_or_described_below,_by_their_numbers_in_this_cell,_xyz_in_Å": "the vacant site: 0.00 0.00 0.00; O 101: -0.95 -0.35 -1.44; Zn 39: -1.91 0.64 0.00; Ga 8: 0.72 -0.57 -2.02; O 157: -2.40 -1.24 0.87; Ga 24: 1.23 -0.98 2.38; O 115: -1.68 1.66 1.68; O 125: 1.56 -2.05 -1.33; O 83: 1.51 1.15 -2.22; O 76: -0.35 -0.73 3.13; O 118: -1.72 2.41 -1.39; O 143: 1.00 -2.62 1.69; Zn 55: 0.13 2.69 -1.91; O 100: 1.34 3.13 -0.56; O 102: 2.39 0.32 2.50; Ga 23: 1.02 -3.35 -0.09; Ga 30: -1.17 0.87 3.24; Zn 67: -2.62 -0.74 -2.32; O 111: 3.60 0.43 -0.55; Ga 33: 2.92 2.15 -0.91; Zn 71: -1.97 -3.17 0.77; O 159: -3.86 0.42 -0.71", "atoms": [{"line": "O 1s of atom 102", "is": "the most changed O within 4 Å", "neighbours_(and_how_many_O_each_metal_has)": "Ga at 1.75 Å (3 O), Zn at 1.89 Å (4 O), Zn at 1.91 Å (4 O)", "from_the_defect_Å": 3.47, "in_the_perfect_film": "Ga at 1.83 Å (4 O), Zn at 1.87 Å (4 O), Zn at 1.91 Å (4 O)", "moved_from_there_Å": 0.4, "initial-state_shift_in_r²SCAN_eV": 0.85, "of_which_the_change_from_the_perfect_film_eV": 0.93, "shift_with_the_hole_eV": {"r²SCAN": 0.9, "LAK": 0.9, "HSE06": 0.95}}, {"line": "Ga 2p of atom 24", "is": "the most changed metal within 4 Å", "neighbours": "O at 1.75, 1.76 and 1.79 Å; nearest metal Ga at 2.95 Å", "from_the_defect_Å": 2.86, "in_the_perfect_film": "O at 1.83, 1.83, 1.86 and 1.88 Å; nearest metal Ga at 3.04 Å", "moved_from_there_Å": 1.0, "initial-state_shift_in_r²SCAN_eV": 1.08, "of_which_the_change_from_the_perfect_film_eV": 1.25, "shift_with_the_hole_eV": {"r²SCAN": 1.14, "LAK": 1.06, "HSE06": 1.28}}], "other_atoms_within_4_Å": {"columns": "the atom (and its neighbours), its distance from the defect in Å, its initial-state shift in r²SCAN, and the change in that from the perfect film, in eV", "rows": ["O 101 (GaZn2) 1.76 -0.06 0.03", "Zn 39 (5 O) 2.01 0.09 0.08", "Ga 8 (4 O) 2.22 0.45 0.39", "O 157 (GaZn3) 2.84 -0.33 0.12", "O 115 (Ga2Zn) 2.90 0.51 0.39", "O 125 (Ga3) 2.90 0.89 0.26", "O 83 (Ga3Zn, was Ga2Zn) 2.92 0.67 0.15", "O 76 (Ga2, was Ga2Zn) 3.23 -0.02 0.50", "O 118 (GaZn3) 3.27 0.54 -0.18", "O 143 (Ga3) 3.28 1.08 0.62", "Zn 55 (4 O) 3.30 0.08 0.04", "O 100 (GaZn2) 3.45 -0.62 -0.22", "Ga 23 (4 O) 3.50 0.40 0.20", "Ga 30 (4 O) 3.55 0.53 0.31", "Zn 67 (4 O, was 3 O) 3.58 0.48 -0.10", "O 111 (Ga2Zn) 3.67 -0.62 -0.15", "Ga 33 (5 O, was 4 O) 3.74 -0.21 -0.13", "Zn 71 (4 O) 3.81 0.05 0.06", "O 159 (Ga2Zn2, was Ga2Zn) 3.94 0.10 0.10"]}, "initial-state_shifts_in_r²SCAN_of_the_cell's_89_O": {"mean_change_from_the_perfect_film_of_the_12_within_4_Å_eV": 0.21, "greatest_eV": {"here": 1.21, "at_the_same_sites_in_the_perfect_film": 1.06}, "number_over_+0.8_eV": {"here": 12, "at_the_same_sites_in_the_perfect_film": 5}}, "rough_addition_to_the_shifts_beside_the_defect_if_it_were_alone,_with_no_background_or_free_carriers,_as_a_point_charge_in_the_film's_calculated_static_permittivity_eV": 0.49, "mean_seconds_for_one_hole_on_16_vCPUs,_with_the_last_two_starting_from_r²SCAN's_orbitals": {"the start in PBEsol": 264, "r²SCAN": 343, "LAK": 342, "HSE06": 3350}, "run_times": ["r²SCAN ground state, with core levels and field gradients, in VASP, 2 runs (161 to 162 atoms): 385 to 692 s each on 16 vCPUs (Intel Xeon).", "single points with a core hole in r²SCAN, then LAK, then HSE06, in VASP, 2 runs (161 atoms): 3,413 to 5,187 s each on 16 vCPUs (AMD EPYC).", "LAK ground state, with core levels and field gradients, in VASP (161 atoms): 638 s on 16 vCPUs (AMD EPYC).", "HSE06 ground state, with core levels and field gradients, in VASP (161 atoms): 3,370 s on 16 vCPUs (Intel Xeon)."]}